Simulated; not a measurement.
{"title": "Selective deposition: RuO₄ [ruthenium tetroxide] on a layer of the inhibitor EtI [iodoethane] on bare Cu(111)", "layer": {"each_molecule_binds_by": "EtI → C₂H₅* + I*", "molecules_in_the_full_cell": 4, "molecules_per_nm2": 2.7, "note": "The layer is taken as given here, whether or not it would form and last at a process's temperature."}, "notation": "A star marks what is bound to the surface, and an inhibitor's group is written as its formula in square brackets.", "series": [{"series": "Selective deposition: RuO₄ [ruthenium tetroxide] on a layer of EtI [iodoethane] on each surface", "what_changes": "the surface"}, {"series": "Selective deposition: each precursor on a layer of EtI [iodoethane] on bare Cu(111)", "what_changes": "the precursor"}, {"series": "Selective deposition: RuO₄ [ruthenium tetroxide] on a layer of each inhibitor on bare Cu(111)", "what_changes": "the inhibitor"}], "method": {"slab": "The slab was cut from the bulk crystal, with 4 atomic layers. The lowest 2 are held at the bulk's places. Its pattern was then repeated in a wider cell. Learned potentials proposed the layer's packing. For this record DFT relaxed all but the 54 held atoms of the slab's 140 (Cu₁₀₈C₈H₂₀I₄), in a periodic cell of 13.08 by 13.08 Å at 120° (1.48 nm²) that is 25 Å high. Those atoms and that height are the full layer's.", "dft": "Plane-wave PAW DFT, with a cutoff of 540 eV (around which the plane waves fade out), a 2×2 mesh of k-points shifted from Γ by 0.5 and 0.5 of a step, Gaussian smearing of 0.2 eV and a dipole correction. Each gas is one molecule in a box, at the same cutoff. Structures were converged on r²SCAN+rVV10's own forces, to 0.05 eV/Å, or at worst 0.1, unless a doubt says otherwise, by our optimiser, in which a learned potential only chooses the next point. Each energy is then a single point with a search for lower electronic states, magnetic ones included. The values in optB88-vdW and rev-vdW-DF2 are such single points on r²SCAN+rVV10's structures, and not those methods' own minima or saddles.", "search": "The structures were proposed by the potential PET-MAD (PET-MAD-S 1.6, learned from r²SCAN without spin), with D3(BJ) added. For binding, the whole precursor was dropped on the layer from up to 32 starts, and the lowest were briefly annealed with the layer. A reaction's own start counts as bound too, unless the potential's way in to it has a hump that would hinder it. A lower start behind such a hump is noted, or listed as a reaction if it binds by over 1.8 eV. Each search's energies count from the lowest, in DFT, of a few forms of the layer alone, among them any lower one that it had itself made. These reactions were searched, unless a note says otherwise: the sort that is fastest on the clean face and up to two others, at the roomiest places that the layer leaves, and the likeliest of a few sorts of attack on the inhibitor. For each, the precursor was lowered into the layer from up to 32 starts, held with its bonds half made, and annealed. The lowest structures were climbed to saddles, or scanned along those bonds. Where the top was low, the precursor was also drawn back out by stages, to look for a higher point on its way in. DFT then converged the best path's top and its products, but didn't follow the path between them. A saddle has a negative curvature in DFT along the reacting bonds, and may have soft unstable motions besides. Where none was reached, the top is a structure that springs held, without the springs' energy, which can lie above or below the true saddle. Where the way in has a top too, the values are for the one whose free energy at 500 K is estimated to be higher, and each rate takes whichever is higher by its own method and temperature. A second learned potential also annealed some of the best structures, and its structure is used where DFT found that clearly lower. A lower pose or path, or another reaction altogether, may exist.", "warnings": "The optimiser's points go through the program's interface for dynamics, which can warn of a trajectory's energy whenever the search jumps to an unrelated structure. A real change of electronic state at a given structure shows against its single point, and is then listed as a doubt.", "states": "All of these are r²SCAN+rVV10's, unless a key names another method. An atom's number is its place in the cell, and a bonded neighbour is any atom within about 1.3 times the sum of the covalent radii, which at a saddle can be a mere contact. Energies count from the surface before the step, with any arriving gas far away. Atoms' moments are Hirshfeld's. The dipole is the whole cell's, and is positive where its positive end is on top. The room above a site is the mean distance to the inhibitors' nearest heavy atom from points 1.5, 3 and 4.5 Å above it, each counted up to 6 Å. Positions are those of the precursor and the atoms that hold it, with the vacuum along +z.", "rates": "Rates are by transition-state theory, from each named method's energies on r²SCAN+rVV10's structures, with a value for each temperature. The spread is the range of the methods' logarithms. rev-vdW-DF2 and optB88-vdW are close kin, so their agreement shows little. Gases are ideal, with their translation, rigid rotation, symmetry number and spin. Vibrations from the clean face are r²SCAN+rVV10's harmonic ones for the same sort of state without the inhibitor, so they leave out any entropy that crowding takes. Estimated vibrations come from a rule of ours, which turns a gas's rigid motions into soft vibrations and is fitted to calculated ones, so their prefactors are only typical ones. On 919 calculated states, most of them outside that fit, it misses the free energy's thermal part by 12% on average (about 13-fold in a rate at 280 °C), and by far more with bulky ligands, so it's shifted to match a like calculated state where there is one. Every site is taken to cover 0.2 nm², to match the calculated one, to ignore its neighbours and to trap each molecule that strikes it while it's empty. Desorption follows from that by detailed balance. “At once” marks a constant over kT/h, about 10¹³ s⁻¹, where this theory fails and no spread is given. A reaction's rate is how fast an unreacted site is converted for good, if that were its only reaction. A product can fall back until its by-product leaves, or until a further step uses it up, which is assumed to take a second. Only the time that a site spends unreacted is counted, so a rate can exceed that step's. A reaction with no barrier, whose product lies below the bound molecule, is taken straight from the gas, with no wait as that molecule, so its rate is an upper limit. The rate includes the wait for a molecule, so it can't exceed the collisions, and methods that all reach that limit may still differ on the barrier. Tunnelling, other conformers and a weakly bound molecule's free gliding are left out, so the spread isn't the whole error. These are single steps on an ideal face, and not rates of growth."}, "known_errors": ["This method's transition states missed our check against measurements: r²SCAN+rVV10 put 18 of 19, mostly of small molecules on silicon and metals, lower against the gas than experiments do, and was off by 0.38 eV on average (76% of their mean size, or 3.7 decades in a rate at 250 °C), and rev-vdW-DF2 by 0.30 eV (59%). A second check judged r²SCAN+rVV10's mean errors by pass marks that we fixed beforehand. Its measurements are mostly of small molecules, and its desorptions mostly of weakly bound ones, near 200 K. The 55 free-energy barriers to desorption from metals were 22% off, mostly too high, which passes, but is no better than guessing one value for all (rev-vdW-DF2 was 30% off, mostly too low, and misses). Without Au and Ag r²SCAN+rVV10's error is 32%, which would miss. The 31 on bare oxides and graphite were 18% off, which passes (rev-vdW-DF2 was 29% off, and misses). The 20 prefactors of desorption were 1.5 decades off, mostly too high, which only just passes, but is no better than guessing one value for all. The 16 free-energy barriers to a first reaction on metals were 26% off, mostly too low, which misses (rev-vdW-DF2 was 26% off, mostly too low, and misses). The 14 free-energy barriers to a layer's decomposition on metals were 51% off, mostly too high, which misses, and is no better than guessing one value for all (rev-vdW-DF2 was 50% off, and misses). The worst was four times too high, in a perfect layer that left its fragments no free site, and 3 more layers gave no value. The 10 chances that a precursor reacts at a collision were 4.2 decades off, too high in 8, which misses, and is no better than guessing one value for all (rev-vdW-DF2 was 4.0 decades off, too high in 8, and misses). About half of those references are our estimates from the dose that saturates a face, whereas the calculation is for its best site. The 12 chances that H₂ or CH₄ reacts at a collision with a metal were 1.6 decades off, too high in 12, which passes (rev-vdW-DF2 was 1.0 decades off, too high in 10, and passes). The 43 full layers' densities were 27% off, which misses. On metals the outcome was right for 42 of 43 molecules that react on heating, and 18 of 27 that leave whole, which misses. Another 5 of its slowest cases hadn't ended. No rate was checked for a precursor of Mo, Ru or Hf, on a native oxide, or for any precursor on a layer.", "The layer is one packing in a small periodic cell, on an ideal slab, and a missing molecule repeats in every cell. A real layer has a range of gaps, and boundaries and dirt, and can spread aside to make room. A co-reactant can also change it, as by hydrolysing a silane's remaining ligands. So these numbers don't say whether a real film grows. No barrier in a layer has been checked against a measurement.", "Forty cases on layers were searched again, from another seed and with twice the effort. In r²SCAN+rVV10, 76 bound states moved by 0.06 eV on average (5% of the binding), and three were lower by 0.2 to 0.9 eV. 126 reactions' tops moved by 0.15 eV (13% of their mean distance from the gas's level): 12 were lower by 0.2 to 1.3 eV, and 14 higher by 0.2 to 1.0. So the fastest rate at 250 °C moved over a hundredfold on 17 of 75 faces. Both searches share their potentials and their rules for sites, and can miss the same path.", "Outside the rates, energies are electronic ones, extrapolated to no smearing, with no zero-point, thermal or entropy terms and no spin–orbit coupling. They hold for this slab and coverage, and the slab's size wasn't varied for this case.", "These are calculated steps on ideal slabs, and no forecast of whether or where a film grows, even where the methods agree. A rule that we built on such steps called 22 of 50 published cases of selective deposition rightly (44%), where always saying “no selectivity” gets 25."], "on_the_full_layer": {"the_layer_alone": {"room_above_the_roomiest_site_Å": 2.9, "work_function_eV": 4.16, "dipole_e_Å": 0.64}, "binding": {"value": {"quantity": "adsorption energy of the whole precursor, which is negative where it binds", "eV": {"r²SCAN+rVV10": -3.02, "optB88-vdW": -2.4, "rev-vdW-DF2": -2.18}, "agreement": "The slab's 3 methods with dispersion agree on the sign, and span 0.84 eV, or 28% of r²SCAN+rVV10's value."}, "held_by": "bonding of its O to the face's Cu and bonding of its Ru to the face's Cu", "shortest_distances_Å": {"its O to the face's Cu": 1.96}, "height_of_its_Ru_above_the_undisturbed_layer's_highest_heavy_atom_Å": -0.3, "bader_charge_of_the_bound_molecule_e": -2.0}, "reactions": [{"sort": "scission of its Ru–O bond", "equation": "RuO₄ → RuO₃* + O*", "outcome": "Its products didn't keep their bonds as DFT relaxed them."}, {"sort": "an attack at a C–H bond of the inhibitor's, whose carbon is bonded to C", "equation": "[C₂H₄]H* + RuO₄ → [C₂H₄]ORuO₂(OH)*", "outcome": "No barrier to the change of bonds was calculated, since in the learned potential this path's top lay over 0.4 eV under the gas, and the precursor didn't stay whole at its start.", "values": [{"quantity": "reaction energy with all the products on the surface, from the layer and the gas apart", "eV": {"r²SCAN+rVV10": -3.24, "optB88-vdW": -2.78, "rev-vdW-DF2": -2.61}, "agreement": "The slab's 3 methods with dispersion agree on the sign, and span 0.63 eV, or 19% of r²SCAN+rVV10's value."}], "states": [{"state": "the products on the surface", "energy_eV": -3.24, "lengths_Å": {"H111–O142": 0.97, "C109–O143": 1.45, "C109–H111": 3.94}, "height_of_its_Ru_above_the_undisturbed_layer's_highest_heavy_atom_Å": 0.4, "bonded_neighbours_Å": {"C109": "H112 1.09, H113 1.10, O143 1.45, C110 1.51", "H111": "O142 0.97", "O142": "H111 0.97, Ru141 1.89", "O143": "C109 1.45, Ru141 1.94, Cu98 2.12"}, "bader_charges_e": {"C109": 0.47, "H111": 0.55, "O142": -1.0, "O143": -1.01}, "work_function_eV": 4.13, "dipole_e_Å": 0.67}], "positions_Å": {"the products on the surface": "Cu83 11.60 2.58 12.13; Cu86 13.85 1.29 12.17; Cu98 9.45 1.21 12.23; Cu103 11.63 -0.06 12.13; C109 9.24 0.08 15.21; C110 10.38 -0.31 16.11; H111 12.99 -0.57 16.25; H112 8.45 0.65 15.72; H113 8.78 -0.75 14.66; Ru141 11.60 1.12 15.26; O142 13.15 0.07 15.54; O143 9.93 0.95 14.28; O144 11.59 2.40 16.31; O145 12.33 1.28 13.43"}}], "rates": {"celsius": [150, 250, 350], "gas_pressure_Pa": 10, "log10_collisions_with_a_site_per_second": [4.3, 4.3, 4.2], "the_whole_molecule": {"vibrations": "estimated", "entropy_of_adsorption_J_per_mol_K_at_250_C_and_1_bar": -172, "desorption": {"log10_prefactor_per_second_at_250_C": 17.0, "arrhenius_activation_energy_eV_at_250_C": {"r²SCAN+rVV10": 3.0, "rev-vdW-DF2": 2.16, "optB88-vdW": 2.39}, "log10_rate_constant_per_second": {"r²SCAN+rVV10": [-18.8, -11.9, -7.3], "rev-vdW-DF2": [-8.8, -3.8, -0.5], "optB88-vdW": [-11.5, -6.0, -2.3], "spread": [10.0, 8.1, 6.8]}}, "log10_share_of_sites_taken_if_it_did_not_react": {"r²SCAN+rVV10": [0.0, 0.0, 0.0], "rev-vdW-DF2": [0.0, 0.0, 0.0], "optB88-vdW": [0.0, 0.0, 0.0], "spread": [0.0, 0.0, 0.0]}}, "reactions": [{"equation": "[C₂H₄]H* + RuO₄ → [C₂H₄]ORuO₂(OH)*, where the inhibitor's group is in square brackets", "note": "No barrier was found on the path to its product, so its rate is an upper limit.", "vibrations": "estimated", "log10_chance_that_a_colliding_molecule_reacts_before_it_leaves": {"r²SCAN+rVV10": [0.0, 0.0, 0.0], "rev-vdW-DF2": [0.0, 0.0, 0.0], "optB88-vdW": [0.0, 0.0, 0.0], "spread": [0.0, 0.0, 0.0]}, "log10_rate_per_site_per_second": {"r²SCAN+rVV10": [4.3, 4.3, 4.2], "rev-vdW-DF2": [4.3, 4.3, 4.2], "optB88-vdW": [4.3, 4.3, 4.2], "spread": [0.0, 0.0, 0.0]}}]}}, "on_the_layer_with_one_molecule_missing": {"the_layer_alone": {"room_above_the_roomiest_site_Å": 4.1, "work_function_eV": 4.23, "dipole_e_Å": 0.59}, "binding": {"value": {"quantity": "adsorption energy of the whole precursor, which is negative where it binds", "eV": {"r²SCAN+rVV10": -3.74, "optB88-vdW": -2.9, "rev-vdW-DF2": -2.74}, "agreement": "The slab's 3 methods with dispersion agree on the sign, and span 1.00 eV, or 27% of r²SCAN+rVV10's value."}, "held_by": "bonding of its O to the face's Cu and bonding of its Ru to the face's Cu", "shortest_distances_Å": {"its O to the face's Cu": 1.95}, "height_of_its_Ru_above_the_undisturbed_layer's_highest_heavy_atom_Å": -0.3, "bader_charge_of_the_bound_molecule_e": -2.02}, "reactions": [{"sort": "scission of its Ru–O bond", "equation": "RuO₄ → RuO₃* + O*", "outcome": "DFT converged a saddle, which in the learned potential leads from the whole precursor to the products. On the way in between the inhibitors, the potential found no hump that lay above both its own top of the reaction and a level 1.1 eV under the gas.", "values": [{"quantity": "energy of the saddle, from the layer and the gas apart", "eV": {"r²SCAN+rVV10": -3.06, "optB88-vdW": -2.15, "rev-vdW-DF2": -2.03}, "agreement": "The slab's 3 methods with dispersion agree on the sign, and span 1.03 eV, or 34% of r²SCAN+rVV10's value."}, {"quantity": "barrier, from the bound precursor to the saddle", "eV": {"r²SCAN+rVV10": 0.68, "optB88-vdW": 0.74, "rev-vdW-DF2": 0.71}, "agreement": "The slab's 3 methods with dispersion span 0.06 eV, or 9% of r²SCAN+rVV10's value."}, {"quantity": "that top less the same reaction's on the clean face, each from its own reactants apart, in its own cell and at its own best site, which needn't be the same one", "eV": {"r²SCAN+rVV10": -0.25, "optB88-vdW": -0.26, "rev-vdW-DF2": -0.23}, "agreement": "The slab's 3 methods with dispersion agree on the sign, and span 0.03 eV, or 12% of r²SCAN+rVV10's value."}, {"quantity": "reaction energy with all the products on the surface, from the layer and the gas apart", "eV": {"r²SCAN+rVV10": -3.26, "optB88-vdW": -2.39, "rev-vdW-DF2": -2.27}, "agreement": "The slab's 3 methods with dispersion agree on the sign, and span 0.99 eV, or 30% of r²SCAN+rVV10's value."}], "states": [{"state": "the reaction's top", "energy_eV": -3.06, "lengths_Å": {"Ru133–O135": 2.67, "Ru133–Cu82": 2.58, "O135–Cu89": 1.87}, "height_of_its_Ru_above_the_undisturbed_layer's_highest_heavy_atom_Å": -0.6, "bonded_neighbours_Å": {"Cu82": "O134 1.93, 9 Cu at 2.36 to 2.62, Ru133 2.58", "Cu89": "O135 1.87, 9 Cu at 2.48 to 2.63", "Ru133": "O136 1.68, O137 1.87, O134 1.89, Cu82 2.58, Cu94 2.60, Cu83 2.69", "O135": "Cu89 1.87, Cu99 1.91, Cu94 1.93"}, "bader_charges_e": {"Cu82": 0.19, "Cu89": 0.26, "Ru133": 1.45, "O135": -1.02}, "moments_muB": {"cell": 1.26, "Cu82": 0.02, "Cu89": 0.0, "Ru133": 0.77, "O135": 0.02}, "work_function_eV": 4.65, "dipole_e_Å": 0.24}, {"state": "the products on the surface", "energy_eV": -3.26, "lengths_Å": {"Ru133–O135": 3.35, "Ru133–Cu82": 2.69, "O135–Cu89": 1.87}, "height_of_its_Ru_above_the_undisturbed_layer's_highest_heavy_atom_Å": -0.5, "bonded_neighbours_Å": {"Cu82": "O134 1.94, 9 Cu at 2.48 to 2.65, Ru133 2.69", "Cu89": "O135 1.87, 9 Cu at 2.48 to 2.64", "Ru133": "O136 1.67, O134 1.77, O137 1.94, Cu83 2.55, Cu82 2.69, Cu94 2.86", "O135": "Cu99 1.86, Cu89 1.87, Cu94 1.90"}, "bader_charges_e": {"Cu82": 0.21, "Cu89": 0.26, "Ru133": 1.43, "O135": -1.01}, "work_function_eV": 4.62, "dipole_e_Å": 0.26}], "positions_Å": {"the reaction's top": "Cu82 -1.43 5.11 11.93; Cu83 -1.45 2.52 12.19; Cu84 0.71 3.75 12.19; Cu89 -5.88 4.96 12.19; Cu94 -3.63 3.70 12.21; Cu99 -3.67 6.37 12.23; Cu100 -1.49 7.56 12.19; Ru133 -2.07 4.15 14.24; O134 -1.81 5.93 13.63; O135 -4.43 5.03 13.36; O136 -3.00 3.43 15.43; O137 -0.45 3.34 13.76"}}], "not_searched": ["No further reaction was searched, since in the learned potential the precursor reacts freely with the face itself."], "note_on_the_rates": "The bound precursor hardly leaves at these temperatures, so its metal is taken up however slowly it then reacts.", "rates": {"celsius": [150, 250, 350], "gas_pressure_Pa": 10, "log10_collisions_with_a_site_per_second": [4.3, 4.3, 4.2], "the_whole_molecule": {"vibrations": "estimated", "entropy_of_adsorption_J_per_mol_K_at_250_C_and_1_bar": -172, "desorption": {"log10_prefactor_per_second_at_250_C": 17.0, "arrhenius_activation_energy_eV_at_250_C": {"r²SCAN+rVV10": 3.73, "rev-vdW-DF2": 2.73, "optB88-vdW": 2.88}, "log10_rate_constant_per_second": {"r²SCAN+rVV10": [-27.4, -18.9, -13.2], "rev-vdW-DF2": [-15.5, -9.3, -5.1], "optB88-vdW": [-17.3, -10.8, -6.3], "spread": [11.9, 9.6, 8.1]}}, "log10_share_of_sites_taken_if_it_did_not_react": {"r²SCAN+rVV10": [0.0, 0.0, 0.0], "rev-vdW-DF2": [0.0, 0.0, 0.0], "optB88-vdW": [0.0, 0.0, 0.0], "spread": [0.0, 0.0, 0.0]}}, "reactions": [{"equation": "RuO₄ → RuO₃* + O*", "note": "By r²SCAN+rVV10 at 150 °C its product mostly falls back, so its rate rests on the assumed further step, and would be higher if that is quicker, as when its parts move apart on the metal or one of them desorbs.", "vibrations": "from the clean face and estimated", "over_its_transition_state_from_the_bound_molecule": {"log10_prefactor_per_second_at_250_C": 13.2, "arrhenius_activation_energy_eV_at_250_C": {"r²SCAN+rVV10": 0.73, "rev-vdW-DF2": 0.76, "optB88-vdW": 0.79}, "log10_rate_constant_per_second": {"r²SCAN+rVV10": [4.6, 6.2, 7.3], "rev-vdW-DF2": [4.1, 5.9, 7.0], "optB88-vdW": [3.8, 5.6, 6.8], "spread": [0.8, 0.6, 0.5]}}, "log10_reverse_rate_constant_per_second": {"r²SCAN+rVV10": [10.2, 10.6, 10.9], "rev-vdW-DF2": [9.7, 10.2, 10.5], "optB88-vdW": [9.7, 10.2, 10.5], "spread": [0.5, 0.4, 0.4]}, "log10_rate_of_first_reaching_its_product_per_site_per_second": {"r²SCAN+rVV10": [4.1, 4.2, 4.2], "rev-vdW-DF2": [3.9, 4.2, 4.2], "optB88-vdW": [3.7, 4.2, 4.2], "spread": [0.4, 0.0, 0.0]}, "log10_rate_per_site_per_second": {"r²SCAN+rVV10": [-5.6, -4.4, -3.6], "rev-vdW-DF2": [-5.5, -4.3, -3.5], "optB88-vdW": [-5.8, -4.6, -3.7], "spread": [0.3, 0.3, 0.2]}}]}}, "run_times": ["annealing of the layer with the learned potential PET-MAD and D3(BJ), 2 runs (132 to 140 atoms): 323 to 472 s each on 16 vCPUs (AMD EPYC).", "search for the precursor's poses on the layer with the learned potential PET-MAD and D3(BJ), 2 runs (137 to 145 atoms): 554 to 659 s each on 16 vCPUs (AMD EPYC).", "search for the precursor's reaction in the layer with the learned potential PET-MAD and D3(BJ), 3 runs (137 to 145 atoms): 2,088 to 3,010 s each on 16 vCPUs (AMD EPYC, Intel Xeon).", "r²SCAN+rVV10 relaxation of a molecule in the DFT code, with the learned potential PET-MAD choosing the steps (5 atoms): 27 s on 8 vCPUs (AMD EPYC).", "r²SCAN+rVV10 single point of a molecule in the DFT code, with a search for lower electronic states (5 atoms): 35 s on 8 vCPUs (AMD EPYC).", "r²SCAN+rVV10 relaxation, with the learned potential PET-MAD choosing the steps, 7 runs (132 to 145 atoms): 60 to 2,748 s each on 16 vCPUs (AMD EPYC, Intel Xeon).", "anneals by molecular dynamics, and relaxations with a learned potential, and not DFT, 3 runs (137 to 145 atoms): 127 to 177 s each on one shared H100.", "r²SCAN+rVV10 single point, with a search for lower electronic states, 7 runs (132 to 145 atoms): 745 to 5,191 s each on 16 vCPUs (AMD EPYC, Intel Xeon).", "rev-vdW-DF2 single point, with a search for lower electronic states, 6 runs (132 to 145 atoms): 648 to 3,676 s each on 16 vCPUs (AMD EPYC, Intel Xeon).", "optB88-vdW single point, with a search for lower electronic states, 6 runs (132 to 145 atoms): 413 to 2,800 s each on 16 vCPUs (AMD EPYC, Intel Xeon).", "rev-vdW-DF2 single point of a molecule in the DFT code, with a search for lower electronic states (5 atoms): 14 s on 8 vCPUs (AMD EPYC).", "optB88-vdW single point of a molecule in the DFT code, with a search for lower electronic states (5 atoms): 13 s on 8 vCPUs (AMD EPYC).", "r²SCAN+rVV10 search for a saddle in the DFT code, with the learned potential PET-MAD choosing the steps (137 atoms): 452 s on 16 vCPUs (AMD EPYC).", "r²SCAN+rVV10 search for a saddle in the DFT code, with the learned potential PET-MAD choosing the steps (137 atoms): 3,291 s on 32 vCPUs (Intel Xeon).", "r²SCAN+rVV10 single point, with a search for lower electronic states (137 atoms): 632 s on 32 vCPUs (AMD EPYC).", "rev-vdW-DF2 single point, with a search for lower electronic states (137 atoms): 785 s on 32 vCPUs (AMD EPYC).", "optB88-vdW single point, with a search for lower electronic states (137 atoms): 2,139 s on 32 vCPUs (Intel Xeon)."]}